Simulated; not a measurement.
{"formula": "Tl2MnPuCl8", "space_group": "P-1", "property": "electric field gradients and quadrupole couplings", "method": {"name": "r²SCAN+U (U = 1.7 eV on Mn and 1 eV on Pu)", "program": "dft", "known_error": "In our tests on 74 crystals, none a known magnet or with a U, 83 quadrupole couplings lay typically 10% from the measured ones, but small ones can be far off, and in four salts with nearly degenerate d orbitals Fe's Mössbauer splittings were mostly 1.6 to 3 times too large."}, "notes": ["The gradients are for atoms at rest. Vzz is the tensor's principal value of largest size. A coupling is the size of eQVzz/h, for the isotope's tabulated quadrupole moment Q (Stone, IAEA, INDC(NDS)-0833, 2021). A site's number counts its element's sites in the structure's order.", "Spin–orbit coupling is left out, which can move the gradients at and beside Tl and Pu. In our tests it moved some heavy elements' by next to nothing, and Bi's in Bi₂Se₃ by over half.", "We haven't compared a gradient at Tl with measurement, so the known error doesn't cover it.", "The gradients are those of the magnetic state, whose order, uneven filling of the orbitals or slight distortion can give a site a gradient or an asymmetry that the structure's symmetry forbids. Where it makes a site's atoms differ, the largest is given. An NQR line leaves out the hyperfine field of that order, which would split it.", "The remaining notes are on the crystal's structure and ground state.", "In our tests on five chlorides and bromides, the gap in r²SCAN with a U was up to 1.5 eV too narrow.", "r²SCAN+U can choose the wrong magnetic order, or give one to a crystal that really has none."], "caution": "Some of these results are doubtful; see the notes after them.", "values": {"sites": {"Tl": {"Vzz_1e21_V_per_m2": 5.07, "asymmetry": 0.81}, "Mn": {"Vzz_1e21_V_per_m2": -6.06, "asymmetry": 0.38, "isotope": "55Mn", "quadrupole_coupling_size_MHz": 48.4, "highest_NQR_line_MHz": 14.1}, "Pu": {"Vzz_1e21_V_per_m2": null}, "Cl1": {"Vzz_1e21_V_per_m2": 7.53, "asymmetry": 0.54, "Vzz_axis": "towards a neighbouring Mn", "isotope": "35Cl", "quadrupole_coupling_size_MHz": 14.9, "highest_NQR_line_MHz": 7.79}, "Cl2": {"Vzz_1e21_V_per_m2": 5.42, "asymmetry": 0.66, "Vzz_axis": "towards a neighbouring Pu", "isotope": "35Cl", "quadrupole_coupling_size_MHz": 10.7, "highest_NQR_line_MHz": 5.72}, "Cl3": {"Vzz_1e21_V_per_m2": -5.18, "asymmetry": 0.77, "Vzz_axis": "at 89° to its shortest bond (to Mn)", "isotope": "35Cl", "quadrupole_coupling_size_MHz": 10.2, "highest_NQR_line_MHz": 5.6}, "Cl4": {"Vzz_1e21_V_per_m2": -6.97, "asymmetry": 0.53, "Vzz_axis": "at 82° to its shortest bond (to Pu)", "isotope": "35Cl", "quadrupole_coupling_size_MHz": 13.8, "highest_NQR_line_MHz": 7.2}}}, "structure": {"cell": {"a": 6.563, "b": 7.959, "c": 7.999, "alpha": 77.46, "beta": 71.17, "gamma": 74.02}, "sites": [["Tl", "2i", 0.3731, 0.8338, 0.3668], ["Mn", "1a", 0, 0, 0], ["Pu", "1c", 0, 0.5, 0], ["Cl", "2i", 0.1849, 0.0411, 0.6824], ["Cl", "2i", 0.215, 0.5224, 0.6669], ["Cl", "2i", 0.2477, 0.1797, 0.06], ["Cl", "2i", 0.253, 0.682, 0.0436]], "relaxed_in": "r²SCAN+U (U = 1.7 eV on Mn and 1 eV on Pu)", "starting_structure": "a calculated one from the Alexandria database"}, "ground_state": {"method": "r²SCAN+U", "program": "dft", "energy_above_hull_meV_per_atom": 38, "magnetic_order": "ferromagnetic", "kind_of_order_is_decided_in_this_method": false}, "notes_on_the_results": {"notes": ["In 10²¹ V/m², Vzz comes out as +29.2 (asymmetry 0.94) at Pu. That isn't given as a value, since the f shell may be partly filled, and this calculation can't be relied on for which of its orbitals are filled.", "By Löwdin's projections, Cl1's p orbital along the axis of Vzz holds 1.79 electrons, and the two across it 1.89 each on average; Cl2's p orbital along the axis of Vzz holds 1.71 electrons, and the two across it 1.81 each on average; Cl4's p orbital along the axis of Vzz holds 1.87 electrons, and the two across it 1.77 each on average. These counts move charge from anions to cations, so they compare only between sites with like neighbours, and to about 0.03 electron. In our tests an imbalance of under 0.2 electron followed the gradient poorly.", "Where the asymmetry is near 1, Vzz's sign and axis say little.", "The remaining notes are on the crystal's structure and ground state.", "The crystal's relaxation moved far from the starting structure.", "The crystal's relaxation began in space group P2/m with 12 atoms in the primitive cell, and didn't keep that symmetry.", "The ground state's moments on plutonium are the spins alone, without the orbital moments that spin–orbit coupling brings. The real moments on plutonium, and their order, may be quite different, or they may vanish.", "The magnetic order is undecided, since the lowest states are too close to rank with confidence.", "The gap depends on the order: in r²SCAN+U and on the same k-points, another state, with opposed spins and no net moment, has a gap that is 0.09 eV wider.", "The electrons with a U may settle in several states, and this is the lowest that a search found in this cell. An order of f orbitals can distort a crystal far more here than it really does."]}, "run_times": {"this_property": ["r²SCAN+U single point with electric field gradients (12 atoms, 144 k-points, spin-polarised): 94 s on 16 vCPUs (Intel Xeon).", "r²SCAN+U single point (12 atoms, 144 k-points, spin-polarised): 87 s on 16 vCPUs (Intel Xeon).", "Together these used 48 vCPU-minutes."]}}